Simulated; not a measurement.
{"step": "Cu(acac)2* → Cu(CH3C(O)CHC(CH2)O)(acac)* + H*", "covered_by": "CH3CH(CH2)CH3*, 3 in the cell, or 1.6 a nm²", "abbreviations": {"CH3CH(CH2)CH3": "isobutyl, C4H9", "acac": "acetylacetonate, C5H7O2"}, "face": "θ-CuAl₂(001)", "about": "Part of a network of reactions for the thermal atomic layer deposition of CuAl2 on itself. The slab was cut from the crystal at rev-vdW-DF2's lattice (a = 6.044, c = 4.870 Å), and is 7.1 Å thick, with its lowest 55% of atoms held and Al outermost. In rev-vdW-DF2 it had the lowest surface energy of 29 endings of 9 low-index faces that aren't polar, each in its smallest cell, at chemical potentials midway between those of the film's equilibria with its two neighbouring solids. In rev-vdW-DF2's tests of this slab with Cl, CO and an adatom, a finer k-mesh than the energies' moved an energy of adsorption by up to 0.07 eV (5.8%), a wider cell (where the site was the same) by 0.02 eV (1.8%), and more held layers by 0.10 eV (8.0%), where the percentages are of those energies' mean size. The film is taken to be this form of the crystal, though it may grow in another, or be amorphous.", "method": "Plane-wave PAW DFT in our DFT code. rev-vdW-DF2 made the structures and vibrations, from starts that learned potentials proposed, and r²SCAN+rVV10, optB88-vdW and RPBE are single points on those structures. optB88-vdW is close kin to rev-vdW-DF2, so their agreement shows little. RPBE has no dispersion, so it binds large fragments too weakly, to the slab and to each other. A star marks what is adsorbed. Energies are electronic, with no zero-point energy unless they say so. PET-MAD ran with D3 dispersion. The slab is Al80Cu30, with its lowest 60 atoms held, in a cell of 1.83 nm² by 25 Å, with a dipole correction. Its k-mesh is 2×2 shifted for structures and 3×3 for energies, which are extrapolated from a Gaussian smearing of 0.2 eV. Each energy had a search for lower electronic states. rev-vdW-DF2's also tested for a magnet, and the other methods have spin only where it found one. In a bond or a structure the slab's atoms are marked (s) and the layer's (l), and z is from the slab's highest atom under the layer alone. Atoms count as bonded within 1.22 times the sum of their covalent radii plus 0.1 Å, and hollows of different stacking aren't told apart. Wavenumbers are with the slab held still, so by the reduced mass the stretch of a bond to one of its atoms is too low, by up to about half where that atom is much the lighter. The layer is held still too, so the stretch of a heavy atom's bond to one of its light atoms can be several times too low. The layer's copies are spectators, and whatever the equation names is added to them. Every structure has that same count, which stay whole on the slab but are arranged anew, and its energy is taken against the layer alone, as its own search arranged it, which needn't be the lowest way. What is added can squeeze the spectators into the rest of a small cell, which can cost more than on a wide face at this coverage. Only a metal atom that is added, bare or in a complex, may bond to spectators, and not if one of its ligands is their like. Any other bond to one counts as another species, and so as another step. Whether such a layer would form, or last at a process's temperature, isn't tested here. Each reactant and product is at its lowest found, in a cell of its own with the whole layer. But Cu(acac)2* was sought by landing the free molecule, so a lower form may lie behind a barrier. A path may pass through such a form, and the values still count from the given one.", "the_layer_alone_in_rev-vdW-DF2": {"copies_by_their_bonds": {"C to 1 Al": 3}}, "search": "The learned potential PET-MAD began 18 scans and 40 guesses with the bonds half made, tried tops in 64 further arrangements of the spectators, and refined the lowest. A further search put DFT's top on the clean face among the spectators. Another search began from a low pose of Cu(acac)2* that DFT had relaxed, and DFT also tried pulling that apart. DFT tried only the lowest few paths, and a lower one may exist. Moves between sites, of the spectators too, are taken to be faster than the step.", "known_errors": ["Against 15 barriers of small molecules on Ru, Rh, Ir and NiAl, derived from measurements (three are those of functionals that match molecular beams, one of them RPBE), the mean absolute error was 0.41 eV (46% of the mean size) in rev-vdW-DF2, 0.50 (55%) in r²SCAN+rVV10, 0.35 (39%) in optB88-vdW and 0.16 (18%) in RPBE. On average rev-vdW-DF2 put the 7 from the gas 0.56 eV (77%) too low, the 5 splittings on the surface 0.29 eV (31%) too low and the 3 recombinations 0.28 eV (22%) too high. In rev-vdW-DF2, 29 differences between them of over 0.2 eV (0.87 on average) were 58% off, and 86% had the right sign. So rev-vdW-DF2 missed our pass mark (0.2 eV and 25%, with differences under 50% off and 85% right in sign). RPBE met it. Trends between faces are barely tested. No measured case had a halogen, a precursor or a large ligand, or was on Mo or a silicide.", "In all 26 whole reactions that were checked against tabulated enthalpies (of metal halides, carbonyls and RuO₄), all four methods put the way from the gaseous precursor to the film too far uphill, by a mean 1.6 to 1.9 eV a molecule (47% to 57% of the mean size). Their spread doesn't show this error, and how it's shared among the steps is unknown.", "That check is of clean faces. Among spectators only two values were checked, water's binding among O on Ru and CO's barrier to burning among O on Rh (with 0.44 of a layer, against the measured 0.5), and the mean absolute error was 0.18 eV (20% of the mean size) in rev-vdW-DF2, 0.33 (37%) in r²SCAN+rVV10, 0.18 (21%) in optB88-vdW and 0.27 (30%) in RPBE. These are too few for a pass.", "A lower arrangement may exist. A fragment that is no step's reactant has seldom had such a start.", "Of 161 random states and tops on covered faces, a search twice as long from another seed found one lower by over 0.1 eV for 29 (18%), by 1.12 eV at most, and only a higher one for 25. It found one for 1 of the 2 that had none.", "In 14 random cases with no spin in the narrower cells, VASP's r²SCAN+rVV10 gave the saddles' heights over their two ends within 0.008 eV of this program's on average (1.0% of their mean size), and 0.04 eV at worst."], "outcome": "The top is a saddle that was converged on DFT's forces, with a negative curvature along its mode. DFT relaxations from its two sides gave the structures before and after it. Those could stop at 0.05 eV/Å, so either may be a shelf and no true minimum.", "top_above_the_reactants_eV": {"covered": {"rev-vdW-DF2": 1.01, "r²SCAN+rVV10": 1.12, "optB88-vdW": 1.01, "RPBE": 1.2, "range": "0.19 eV, 18% of their mean size (0.11 eV without RPBE)"}}, "top_above_the_free_molecule_eV": {"covered": {"rev-vdW-DF2": -3.93, "r²SCAN+rVV10": -3.9, "optB88-vdW": -4.4, "RPBE": -0.88, "range": "3.52 eV, 107% of their mean size (0.50 eV without RPBE)", "signs": "agree"}, "clean": {"rev-vdW-DF2": -3.51, "r²SCAN+rVV10": -3.36, "optB88-vdW": -3.79, "RPBE": -1.34}}, "rise_of_the_top_from_the_clean_face_eV": {"rev-vdW-DF2": -0.42, "r²SCAN+rVV10": -0.54, "optB88-vdW": -0.6, "RPBE": 0.46, "range": "1.06 eV, 210% of their mean size (0.18 eV without RPBE)", "signs": "differ, but only by RPBE's"}, "entrance": "PET-MAD pressed the molecule through the layer onto the slab and lifted it off in several ways, and DFT relaxed only the highest point of the lowest one or two, with the height of its centre held and springs that keep its bonds from stretching far, which can raise it. A point whose layer then moved by over 0.8 Å is passed over, so the easiest way in may be lower. It lay 5.7 Å from the slab, and at -0.22 eV against the free molecule in rev-vdW-DF2. So no clear barrier over the gas was seen, but the potential may hide one further in. The layer moved by up to 0.5 Å in that relaxation, so a point further in may lie higher.", "rates": {"about": "By transition-state theory, at kT/h over the highest in free energy of the top and the two sides, with no tunnelling, diffusion or count of equivalent paths. Where two fragments meet, a constant is per site, and is to be multiplied by both coverages. The adsorbate's atoms vibrate harmonically on a rigid slab, with imaginary modes and those under 50 cm⁻¹ raised to that, which understates the entropy of what is loosely bound. They leave out the layer's own vibrations and the entropy of its arrangements. The products apart have no energy here, so no rise to them is counted.", "°C": [200, 300, 400], "forward": {"rev-vdW-DF2_zero_point_change_to_the_top_eV": -0.18, "rev-vdW-DF2_prefactor_over_the_top_at_300_°C_per_s": "6.1e+11", "log10_rate_constant_per_s": {"rev-vdW-DF2": [3.0, 4.6, 5.7], "r²SCAN+rVV10": [1.8, 3.6, 4.8], "optB88-vdW": [3.0, 4.5, 5.7], "RPBE": [0.9, 2.9, 4.2], "range": [2.1, 1.7, 1.5], "range_without_RPBE": [1.2, 1.0, 0.9]}}, "from_the_gas": {"about": "Of an ideal gas that is trapped at every collision, and then either leaves or takes this step, on 15 sites a nm². It assumes a free way to where the path begins, which may be a ready hole in the layer, so the real chance may be orders of magnitude lower.", "collisions_per_site_and_s_at_10_Pa": [5000.0, 4500.0, 4200.0], "log10_chance_per_collision_if_the_way_in_is_free": {"rev-vdW-DF2": [0.0, 0.0, 0.0], "r²SCAN+rVV10": [0.0, 0.0, 0.0], "optB88-vdW": [0.0, 0.0, 0.0], "RPBE": [0.0, -0.1, -0.8], "range": [0.0, 0.1, 0.8], "range_without_RPBE": [0.0, 0.0, 0.0]}}}, "in_rev-vdW-DF2": {"apart": {"Cu(acac)2*": "Cu to 4 Al and 1 Cu; O to 1 Al (×3); C to 1 Al; O to 2 Al"}, "along_the_path": {"before": {"eV_against_the_top_on_the_structures_mesh": -1.01, "parting_C16–H18_Å": 1.11, "bonded": "Cu to 4 Al and 1 Cu; O to 1 Al (×3); C to 1 Al; O to 2 Al"}, "top": {"eV_against_the_top_on_the_structures_mesh": 0.0, "parting_C16–H18_Å": 1.71, "bonded": "Cu to 4 Al and 1 Cu; O to 1 Al (×3); C to 1 Al; O to 2 Al; H to 1 Al"}, "after": {"eV_against_the_top_on_the_structures_mesh": -0.71, "parting_C16–H18_Å": 3.64, "bonded": "Cu to 4 Al and 1 Cu; O to 1 Al (×3); C to 1 Al; O to 2 Al; H to 2 Al"}}, "at_the_top": {"bonds_to_the_slab_Å": {"Cu1–Cu(s)": [2.35], "Cu1–Al(s)": [2.48, 2.61, 2.67, 2.83], "O7–Al(s)": [1.83], "C10–Al(s)": [2.09], "O15–Al(s)": [1.88, 1.9], "H18–Al(s)": [1.76], "O21–Al(s)": [1.81], "O29–Al(s)": [1.86]}, "own_bonds_Å": {"C2–C6": 1.5, "Cu1–O7": 2.03, "C6–O7": 1.38, "C6–C8": 1.35, "C8–C10": 1.48, "C10–C11": 1.53, "C10–O15": 1.5, "C16–C20": 1.4, "C20–O21": 1.35, "C20–C22": 1.45, "C22–C24": 1.37, "C24–C25": 1.5, "Cu1–O29": 2.15, "C24–O29": 1.36}, "bader_charge_e": -4.37, "bader_charges_e": {"Cu1": 0.01, "C2": 0.03, "C6": 0.47, "O7": -1.32, "C8": -0.05, "C10": -0.17, "C11": 0.01, "O15": -1.42, "C16": -0.06, "C20": 0.56, "O21": -1.35, "C22": -0.04, "C24": 0.54, "C25": 0.03, "O29": -1.33}, "work_function_eV": {"the_layer_alone": 4.08, "with_it": 3.88}, "wavenumbers_cm-1": "882i 64 69 77 82 98 103 121 143 152 155 169 172 193 200 215 223 229 237 252 254 274 277 339 357 383 410 439 474 491 503 527 539 561 582 627 636 700 712 720 782 811 873 881 885 930 934 981 991 1007 1009 1017 1021 1050 1099 1140 1151 1165 1280 1293 1300 1338 1349 1353 1363 1407 1412 1416 1420 1421 1428 1471 1559 1642 2902 2914 2917 2958 2963 2973 2994 3030 3032 3041 3075 3075 3130", "to_the_nearest_spectators_Å": ["H19–H(l) 2.38", "H9–H(l) 2.47", "O15–H(l) 2.81"], "structure_Å": "Cu1 0.00 0.00 0.84; C2 -0.32 1.15 3.77; H3 0.05 1.88 4.50; H4 -0.99 0.44 4.28; H5 0.54 0.56 3.40; C6 -1.04 1.83 2.64; O7 -1.57 0.93 1.73; C8 -1.15 3.16 2.51; H9 -0.66 3.77 3.28; C10 -1.93 3.92 1.51; C11 -2.73 5.00 2.25; H12 -3.33 5.61 1.56; H13 -3.40 4.53 2.99; H14 -2.04 5.68 2.78; O15 -2.91 3.02 0.83; C16 -1.30 -4.25 2.40; H17 -0.96 -4.98 3.14; H18 -1.22 -5.42 1.16; H19 -2.38 -4.18 2.26; C20 -0.53 -3.12 2.18; O21 -1.05 -2.07 1.51; C22 0.81 -3.03 2.71; H23 1.07 -3.81 3.42; C24 1.79 -2.09 2.48; C25 3.10 -2.11 3.20; H26 3.93 -2.16 2.47; H27 3.24 -1.17 3.76; H28 3.18 -2.95 3.90; O29 1.70 -1.08 1.58; Cu(s) -0.32 0.13 -1.48; Al(s) -2.41 1.31 0.15; Al(s) 1.28 1.86 -0.47; Al(s) -1.63 -1.85 -0.19; Al(s) 1.76 -1.35 -0.26; Al(s) -0.98 4.66 -0.20; Al(s) -4.17 3.72 -0.38; Al(s) -1.48 -6.11 -0.44; H(l) -4.64 -3.50 1.91; H(l) 0.57 5.62 2.19; H(l) -5.38 2.58 2.11"}}, "doubts": ["Some of these results are doubtful; see the notes after them."], "notes_on_the_results": {"doubts": ["Cu(acac)2*, with the layer, moves an atom of the slab by about 0.93 Å, so it doesn't simply lie on the face as that was cut.", "In rev-vdW-DF2 2 of 6 starts of Cu(acac)2* didn't stay as they were. The lowest of those became Cu(acac)* + acac*, 0.31 eV above the given state, which may be short-lived.", "On PET-MAD 16 of 56 starts of Cu(acac)2* broke up, so it may split where it reaches the slab, as most of those starts put it in a ready hole in the layer. Its state is only the lowest that stayed whole.", "The top, with the layer, moves an atom of the slab by about 0.84 Å, so it doesn't simply lie on the face as that was cut.", "The top is taken against the reactant's rearranged layer too."]}, "run_times": ["a search for a fragment's layers with the learned potential PET-MAD (266 atoms): 10,090 s on 16 vCPUs (AMD EPYC).", "anneals by molecular dynamics, and relaxations with a learned potential, and not DFT (149 atoms): 92 s on one shared H100.", "relaxations with a learned potential, and not DFT (149 atoms): 2 s on one shared H100.", "rev-vdW-DF2 relaxation of a slab in our DFT code, 5 runs (149 atoms): 176 to 1,263 s each on 16 vCPUs (AMD EPYC, Intel Xeon).", "rev-vdW-DF2 single point on a slab in our DFT code, with a search for lower electronic states, 6 runs (149 to 178 atoms): 40 to 885 s each on 16 vCPUs (AMD EPYC, Intel Xeon).", "a search for a fragment's poses with the learned potential PET-MAD (139 atoms): 1,261 s on 16 vCPUs (AMD EPYC).", "a search for a step's saddles with the learned potential PET-MAD, 4 runs (139 to 178 atoms): 959 to 3,767 s each on 16 vCPUs (AMD EPYC, Intel Xeon).", "a search for a fragment's poses among spectators with the learned potential PET-MAD (178 atoms): 3,508 s on 16 vCPUs (Intel Xeon).", "rev-vdW-DF2 search for a saddle and its ends in our DFT code, with the learned potential PET-MAD choosing the steps, 5 runs (178 atoms): 1,347 to 11,948 s each on 16 vCPUs (AMD EPYC, Intel Xeon).", "r²SCAN+rVV10 single point on a slab in our DFT code, with a search for lower electronic states, 3 runs (149 to 178 atoms): 204 to 265 s each on 16 vCPUs (AMD EPYC).", "optB88-vdW single point on a slab in our DFT code, with a search for lower electronic states, 3 runs (149 to 178 atoms): 137 to 354 s each on 16 vCPUs (Intel Xeon).", "RPBE single point on a slab in our DFT code, with a search for lower electronic states, 3 runs (149 to 178 atoms): 55 to 155 s each on 16 vCPUs (AMD EPYC, Intel Xeon).", "rev-vdW-DF2 force constants of an adsorbate by finite differences in our DFT code, 5 runs (178 atoms): 822 to 2,585 s each on 16 vCPUs (AMD EPYC, Intel Xeon)."]}